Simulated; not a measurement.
{"formula": "Sc4SnBiTe2", "space_group": "P2/m", "property": "Bader charges", "method": {"name": "r²SCAN+rVV10, with Bader's analysis of the density", "program": "our DFT code", "known_error": "In our tests on over 100 crystals, our DFT code's and VASP's mean charges of an element differed by 0.01 e in the median, and by about 0.3 e at most, in perchlorates, where our DFT code's match a calculation with all the electrons."}, "notes": ["A Bader charge is not an oxidation state: in a salt it's usually smaller, and in an alloy it also counts how the atoms share the space.", "Our own script averages the atoms' charges, and gives any maximum of the density on a bond between two like atoms of a non-metal or metalloid to those atoms.", "Electrons between the atoms, as in an electride, count as an atom's unless the density has a maximum there.", "The values leave out spin–orbit coupling."], "values": {"mean_charges_e": {"Sc": 1.54, "Sn": -1.79, "Bi": -1.58, "Te": -1.4}, "mean_basin_volumes_Å3": {"Sc": 12.6, "Sn": 38.3, "Bi": 39.5, "Te": 38.8}}, "structure": {"cell": {"a": 7.23, "b": 4.163, "c": 7.242, "beta": 109.29}, "sites": [["Sc", "2m", 0.2456, 0, 0.7583], ["Sc", "2n", 0.2403, 0.5, 0.2389], ["Sn", "1a", 0, 0, 0], ["Bi", "1e", 0.5, 0.5, 0], ["Te", "1f", 0, 0.5, 0.5], ["Te", "1g", 0.5, 0, 0.5]], "relaxed_in": "r²SCAN+rVV10", "starting_structure": "a calculated one from the Alexandria database"}, "ground_state": {"method": "r²SCAN+rVV10", "program": "our DFT code", "energy_above_hull_meV_per_atom": 26, "magnetic_order": "none"}, "run_times": {"this_property": ["Our DFT code, r²SCAN+rVV10 single point with Bader charges (8 atoms, 420 k-points): 17 s on 16 vCPUs (AMD EPYC)."]}}